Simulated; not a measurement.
{"formula": "ZnSeO4·H2O", "space_group": "C2/c", "property": "phonon spectrum", "method": {"name": "harmonic phonons by finite displacements in r²SCAN", "program": "The DFT code for the forces and phonopy 4.13 for the interpolation, with our own scripts for the force constants and sums", "known_error": "In our tests of r²SCAN on insulators without moments, the highest optical frequency at Γ, without any longitudinal shift, was typically 1.3% from the measured one (91 crystals) and the entropy at 298 K 1.2% (62), with nine in ten within about 6 and 4%, but one soft polar mode was 30% too low."}, "notes": ["The force constants are from frozen waves at 6 distinct wavevectors, on a superlattice that is at least 10 Å across.", "The LO–TO splitting is from Born charges and ε∞ found by perturbation theory with r²SCAN.", "The optical frequencies at Γ are without the shift of the longitudinal modes.", "The sums over the modes are given whether or not the crystal survives to each temperature, and leave out anharmonicity and thermal expansion.", "An instability between the calculated wavevectors could be missed, as could a weak one to a uniform strain.", "The Debye temperature is that of a Debye spectrum with the same mean frequency, and can lie far from the usual one, which rests on the sound waves.", "Wavevectors q are in the reciprocal axes of the conventional cell. After ≡ comes the shortest equivalent one.", "The remaining notes are on the crystal's structure and ground state.", "The gap in r²SCAN is typically 20 to 30% too narrow, by our tests."], "caution": "Some of these results are doubtful; see the notes after them.", "structure": {"cell": {"a": 6.997, "b": 8.063, "c": 7.62, "beta": 116.27}, "sites": [["Zn", "4c", 0.25, 0.25, 0], ["H", "8f", 0.081, 0.0485, 0.7025], ["Se", "4e", 0, 0.4149, 0.25], ["O", "4e", 0, 0.8788, 0.25], ["O", "8f", 0.0124, 0.3002, 0.078], ["O", "8f", 0.2158, 0.467, 0.8456]], "relaxed_in": "r²SCAN", "starting_structure": "a calculated one from the Materials Project"}, "values": {"has_imaginary_modes": false, "highest_frequency_cm-1": 3360, "optical_frequencies_at_gamma_cm-1": [54, 92, 98, 104, 106, 123, 144, 151, 156, 180, 195, 203, 228, 240, 243, 252, 252, 263, 290, 296, 299, 312, 320, 393, 403, 411, 424, 444, 450, 452, 459, 672, 676, 814, 816, 823, 827, 862, 876, 887, 895, 920, 933, 947, 956, 1605, 1616, 3279, 3286, 3291, 3294], "highest_longitudinal_frequency_at_gamma_cm-1": 3359, "frequencies_at_zone_boundary_cm-1": {"q = (0, 0, 1/2)": [46, 46, 72, 72, 94, 94, 112, 112, 127, 127, 159, 159, 182, 182, 230, 230, 240, 240, 255, 255, 270, 270, 303, 303, 316, 316, 400, 400, 427, 427, 448, 448, 456, 456, 682, 682, 819, 819, 830, 830, 867, 867, 900, 900, 932, 932, 967, 967, 1611, 1611, 3285, 3285, 3291, 3291], "q = (1/2, 1/2, 1/2)": [51, 64, 79, 90, 95, 98, 124, 127, 139, 145, 153, 182, 184, 200, 206, 217, 238, 248, 257, 261, 278, 291, 292, 305, 307, 307, 385, 408, 421, 427, 437, 442, 484, 485, 666, 682, 813, 826, 828, 844, 874, 876, 877, 921, 926, 935, 950, 961, 1613, 1615, 3280, 3282, 3314, 3323], "q = (1/2, 1/2, 0)": [54, 63, 76, 96, 104, 112, 125, 130, 133, 137, 158, 171, 181, 187, 218, 228, 231, 241, 254, 256, 285, 286, 294, 303, 309, 311, 392, 396, 420, 430, 441, 444, 482, 482, 670, 670, 816, 826, 832, 847, 865, 875, 894, 917, 928, 946, 948, 955, 1607, 1620, 3278, 3287, 3310, 3325], "q = (1, 0, 0) ≡ (0, 1, 0)": [69, 84, 85, 91, 112, 117, 124, 126, 141, 161, 163, 164, 185, 192, 195, 231, 246, 253, 258, 273, 276, 290, 298, 299, 301, 314, 408, 411, 414, 417, 435, 453, 458, 465, 670, 672, 813, 829, 831, 832, 882, 887, 893, 900, 925, 939, 939, 963, 1611, 1630, 3287, 3290, 3290, 3307], "q = (1, 0, 1/2)": [90, 90, 96, 96, 108, 108, 131, 131, 141, 141, 165, 165, 180, 180, 225, 225, 245, 245, 256, 256, 290, 290, 295, 295, 308, 308, 402, 402, 424, 424, 440, 440, 465, 465, 671, 671, 826, 826, 836, 836, 883, 883, 886, 886, 941, 941, 949, 949, 1620, 1620, 3288, 3288, 3300, 3300]}, "dispersion_cm-1": {"(ζ, 0, 0)": {"ζ = 0": [0, 0, 0, 54, 92, 101, 104, 106, 132, 151, 155, 156, 180, 196, 203, 228, 240, 243, 252, 252, 290, 292, 296, 299, 312, 320, 393, 403, 411, 424, 450, 452, 459, 493, 672, 678, 816, 823, 827, 862, 876, 880, 895, 897, 920, 947, 956, 970, 1605, 1616, 3279, 3291, 3294, 3337], "ζ = 1/2*": [64, 65, 94, 102, 103, 112, 115, 116, 127, 143, 162, 164, 190, 193, 203, 213, 237, 246, 258, 260, 277, 290, 294, 306, 309, 316, 388, 396, 414, 434, 442, 443, 479, 487, 670, 671, 817, 825, 831, 846, 878, 878, 897, 904, 924, 944, 950, 963, 1607, 1620, 3276, 3290, 3310, 3328], "ζ = 1": [69, 84, 85, 91, 112, 117, 124, 126, 141, 161, 163, 164, 185, 192, 195, 231, 246, 253, 258, 273, 276, 290, 298, 299, 301, 314, 408, 411, 414, 417, 435, 453, 458, 465, 670, 672, 813, 829, 831, 832, 882, 887, 893, 900, 925, 939, 939, 963, 1611, 1630, 3287, 3290, 3290, 3307]}, "(0, ζ, 0)": {"ζ = 0": [0, 0, 0, 54, 93, 98, 104, 106, 123, 144, 153, 156, 195, 203, 218, 228, 243, 244, 252, 252, 263, 296, 299, 301, 312, 324, 393, 403, 416, 424, 444, 450, 452, 475, 672, 676, 814, 816, 823, 846, 862, 887, 895, 910, 925, 933, 947, 956, 1605, 1620, 3279, 3286, 3291, 3308], "ζ = 1/2*": [30, 57, 89, 89, 95, 112, 114, 125, 133, 143, 149, 152, 185, 200, 222, 232, 244, 248, 248, 260, 271, 294, 298, 299, 306, 320, 402, 405, 415, 418, 442, 452, 456, 471, 670, 675, 814, 824, 827, 838, 872, 889, 896, 902, 924, 936, 947, 956, 1608, 1625, 3285, 3286, 3291, 3307], "ζ = 1": [69, 84, 85, 91, 112, 117, 124, 126, 141, 161, 163, 164, 185, 192, 195, 231, 246, 253, 258, 273, 276, 290, 298, 299, 301, 314, 408, 411, 414, 417, 435, 453, 458, 465, 670, 672, 813, 829, 831, 832, 882, 887, 893, 900, 925, 939, 939, 963, 1611, 1630, 3287, 3290, 3290, 3307]}, "(0, 0, ζ)": {"ζ = 0": [0, 0, 0, 54, 92, 104, 106, 106, 133, 151, 154, 156, 180, 203, 220, 228, 240, 243, 252, 253, 263, 290, 296, 308, 312, 320, 393, 411, 424, 427, 445, 450, 452, 459, 672, 692, 816, 823, 827, 828, 862, 876, 895, 907, 920, 947, 956, 974, 1605, 1616, 3279, 3289, 3291, 3294], "ζ = 1/4*": [30, 32, 54, 63, 89, 92, 113, 115, 130, 136, 155, 160, 178, 204, 213, 234, 241, 244, 252, 256, 261, 284, 299, 306, 314, 318, 394, 408, 425, 427, 446, 451, 452, 458, 675, 689, 817, 822, 829, 829, 863, 874, 895, 905, 923, 943, 960, 972, 1607, 1614, 3281, 3290, 3290, 3292], "ζ = 1/2": [46, 46, 72, 72, 94, 94, 112, 112, 127, 127, 159, 159, 182, 182, 230, 230, 240, 240, 255, 255, 270, 270, 303, 303, 316, 316, 400, 400, 427, 427, 448, 448, 456, 456, 682, 682, 819, 819, 830, 830, 867, 867, 900, 900, 932, 932, 967, 967, 1611, 1611, 3285, 3285, 3291, 3291]}}, "density_of_states": {"bin_width_cm-1": 200, "percent_of_modes": [26, 24, 13, 4, 22, 0, 0, 0, 4, 0, 0, 0, 0, 0, 0, 0, 7]}, "mean_frequency_cm-1": 682, "mean_frequency_by_element_cm-1": {"Zn": 164, "H": 1697, "Se": 339, "O": 447}, "debye_temperature_of_the_mean_frequency_K": 1308, "widest_gap_cm-1": 1646, "branch_groups": [{"branches": 26, "range_cm-1": [0, 324], "kinetic_energy_percent": {"O": 61, "Zn": 22, "Se": 14}}, {"branches": 8, "range_cm-1": [385, 507], "kinetic_energy_percent": {"O": 83, "Se": 13}}, {"branches": 2, "range_cm-1": [666, 706], "kinetic_energy_percent": {"H": 84, "O": 15}}, {"branches": 12, "range_cm-1": [813, 979], "kinetic_energy_percent": {"O": 58, "H": 32, "Se": 10}}, {"branches": 2, "range_cm-1": [1605, 1630], "kinetic_energy_percent": {"H": 94}}, {"branches": 4, "range_cm-1": [3276, 3360], "kinetic_energy_percent": {"H": 94}}], "zero_point_energy_meV_per_atom": 126.8, "vibrational_free_energy_meV_per_atom": {"50 K": 127, "100 K": 125, "200 K": 116, "298 K": 102, "600 K": 27, "1000 K": -120}, "vibrational_entropy_J_per_K_mol_atoms": {"50 K": 1.4, "100 K": 4.8, "200 K": 11.5, "298 K": 17.1, "600 K": 29.7, "1000 K": 40.5}, "isochoric_heat_capacity_J_per_K_mol_atoms": {"50 K": 2.9, "100 K": 7.1, "200 K": 12.4, "298 K": 15.6, "600 K": 20.1, "1000 K": 22.2}, "isochoric_specific_heat_at_298_K_J_per_g_K": 0.619, "mean_on_site_force_constant_N_per_m": {"Zn": 137, "H": 247, "Se": 945, "O": 325}, "rms_displacement_along_one_axis_at_298_K_Å": null, "rms_displacement_along_one_axis_at_0_K_Å": null, "rms_displacement_by_axis_at_298_K_Å": null}, "ground_state": {"method": "r²SCAN", "program": "dft", "energy_above_hull_meV_per_atom": 0, "magnetic_order": "none"}, "notes_on_the_results": {"notes": ["No mode is imaginary at the wavevectors that were calculated. Between them the interpolation dips to 19i cm⁻¹ in a few modes, which is probably its own error. Calculated directly at q = (0, 1/4, 0), where it gave 19i, the lowest mode is 24 cm⁻¹.", "The zone's boundary is listed only where a wave doubles the cell. The softest mode there has 40% of its kinetic energy on O, 39% on Se and 20% on Zn. O moves furthest.", "The displacements are unsettled and may be far off, and the sums at 50 to 200 K are less sure than the rest, since they rest on the longest waves, which the interpolation makes too soft.", "The dispersion's lines are in the reciprocal axes of the conventional cell, and run from Γ up to the wave that doubles the primitive cell. A point with * is interpolated, which is least sure for the lowest branches, and can make a real mode imaginary. At ζ = 0 the longitudinal modes have their shift for that direction. Here the interpolation may well make the lowest modes too soft."]}, "run_times": {"this_property": ["r²SCAN single point, 34 runs (18 atoms): from 11 s to 20 s (both of those: 64 k-points) on 4 vCPUs (AMD EPYC), summing to 10 min.", "r²SCAN single point, 116 runs: from 9 s (36 atoms, 32 k-points) to 73 s (144 atoms, 12 k-points) on 16 vCPUs (AMD EPYC), summing to 34 min.", "r²SCAN DFPT permittivity and Born charges with their ground state (18 atoms, 48 k-points, further k-points of its own for the field's response): 13 s on 16 vCPUs (AMD EPYC).", "phonopy, phonon spectrum and thermal properties from given force constants (18 atoms): 7 s on 4 vCPUs (AMD EPYC).", "phonopy, phonon density of states from given force constants (18 atoms): 3 s on 4 vCPUs (AMD EPYC).", "phonopy, phonon dispersion from given force constants (18 atoms): 2 s on 4 vCPUs (AMD EPYC).", "Together these used 9.8 vCPU-hours."]}}